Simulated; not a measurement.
{"formula": "Ba3MnTa4O15", "space_group": "P4/mbm", "property": "effective masses", "method": {"name": "r²SCAN+U without spin–orbit coupling or phonons, as the bare bands' conductivity masses, averaged over each edge's carriers at 300 K", "program": "The DFT code and BoltzTraP2 26.3.1"}, "notes": ["A carrier's mass is the harmonic mean over directions.", "The distance to the next band is the least at one k-point, among the states within 0.1 eV of the edge.", "The moments are held in their order, which a real crystal may have lost at 300 K. Another order, even of nearly the same energy, can halve or double a heavy mass.", "Values are capped at 50 mₑ. A heavier mass is only rough, and the interpolation's noise can make it far too light.", "These masses can depend strongly on the U, and with the same U two codes differed by a quarter in one of our tests. Real carriers in such a crystal may hop as small polarons, which are left out.", "The remaining notes are on the crystal's structure and ground state.", "In our tests on oxides, the gap in r²SCAN with a U missed measured ones by 0.5 eV on average, and was about as often too wide as too narrow.", "r²SCAN+U can choose the wrong magnetic order, or give one to a crystal that really has none."], "caution": "Some of these results are doubtful; see the notes after them.", "values": {"electron_mass_mₑ": 0.63, "electron_masses_by_direction_mₑ": {"in the ab plane": "over 50", "along c": 0.21}, "electron_density_of_states_mass_mₑ": 3.2, "effective_density_of_conduction_states_at_300_K_per_cm3": 1.4e+20, "distance_to_the_next_conduction_band_of_its_spin_eV": 0.0, "hole_mass_mₑ": 11, "hole_masses_by_direction_mₑ": {"in the ab plane": "over 50", "along c": 3.8}, "hole_density_of_states_mass_mₑ": 12, "effective_density_of_valence_states_at_300_K_per_cm3": 1e+21, "distance_to_the_next_valence_band_of_its_spin_eV": 0.0}, "structure": {"cell": {"a": 12.502, "c": 3.948}, "sites": [["Ba", "2a", 0, 0, 0], ["Ba", "4g", 0.1599, 0.6599, 0], ["Mn", "2c", 0, 0.5, 0.5], ["Ta", "8j", 0.0736, 0.2184, 0.5], ["O", "2d", 0, 0.5, 0], ["O", "4h", 0.2808, 0.7808, 0.5], ["O", "8i", 0.0763, 0.2081, 0], ["O", "8j", 0.004, 0.6506, 0.5], ["O", "8j", 0.0683, 0.8569, 0.5]], "relaxed_in": "r²SCAN+U (U = 1.7 eV on Mn)", "starting_structure": "a calculated one from the Open Quantum Materials Database"}, "ground_state": {"method": "r²SCAN+U", "program": "dft", "energy_above_hull_meV_per_atom": 24, "magnetic_order": "antiferromagnetic"}, "notes_on_the_results": {"notes": ["Electrons: 82 mₑ in the ab plane and 0.21 along c, with a harmonic mean of 0.63. Their density-of-states mass, with all bands and valleys, is 3.18 mₑ. At the edge's own wavevector, the next band of its spin lies 0.02 eV higher. Among the states within 0.1 eV of the edge, that vertical distance falls to zero.", "Holes: 4100 mₑ in the ab plane and 3.75 along c, with a harmonic mean of 11.2. Their density-of-states mass, with all bands and valleys, is 11.9 mₑ. Two bands of one spin meet at the edge, to within 5 meV.", "The gap of these bands, 1.10 eV, is well under HSE06's, 2.19, but HSE06 can overstate the gaps of such compounds, so either may be the nearer.", "The magnetic cell is twice as large as the crystal's primitive cell. That folds the bands, so the next band can be the same one, brought from another wavevector."], "on_the_method": {"known_error": "We have no test on magnets or on bands as narrow as its holes', whose masses depend strongly on the functional and the U, and whose real carriers often hop as small polarons."}}, "run_times": {"this_property": ["r²SCAN+U single point with band energies, 11 runs (92 atoms, 45 k-points, spin-polarised): from 38 s (bands at 1 k-point) to 7.9 min (bands at 108 k-points) on 16 vCPUs (AMD EPYC), summing to 56 min.", "BoltzTraP2, band interpolation and Boltzmann transport (92 atoms, 16 bands, 274 irreducible k-points): 6 s on 4 vCPUs (AMD EPYC).", "Together these used 15 vCPU-hours."]}}